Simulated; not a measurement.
{"formula": "K2Zn3SiAs4", "space_group": "C222", "property": "effective masses", "method": {"name": "r²SCAN without spin–orbit coupling or phonons, as the bare bands' conductivity masses, averaged over each edge's carriers at 300 K", "program": "The DFT code and BoltzTraP2 26.3.1", "known_error": "In our tests against HSE06 with spin–orbit coupling, r²SCAN's mean masses were 8% off for the electrons of 12 semiconductors and 13% off for the holes of nine, which were mostly too light."}, "notes": ["A carrier's mass is the harmonic mean over directions.", "The distance to the next band is the least at one k-point, among the states within 0.1 eV of the edge.", "Coordinates of k are in the reciprocal axes of the conventional cell."], "structure": {"cell": {"a": 5.713, "b": 14.348, "c": 5.692}, "sites": [["K", "4k", 0.25, 0.25, 0.2471], ["Zn", "2a", 0, 0, 0], ["Zn", "2b", 0, 0.5, 0], ["Zn", "2c", 0.5, 0, 0.5], ["Si", "2d", 0, 0, 0.5], ["As", "8l", 0.234, 0.1051, 0.7339]], "relaxed_in": "r²SCAN", "starting_structure": "a calculated one from the Materials Project"}, "values": {"electron_mass_mₑ": 0.26, "electron_masses_by_direction_mₑ": {"along a": 0.18, "along c": 0.18, "along b": 2.5}, "electron_density_of_states_mass_mₑ": 0.38, "effective_density_of_conduction_states_at_300_K_per_cm3": 5.9e+18, "conduction_bottom_at": "Γ", "distance_to_the_next_conduction_band_eV": 1.08, "hole_mass_mₑ": 0.63, "hole_masses_by_direction_mₑ": {"along c": 0.42, "along a": 0.43, "along b": 24}, "hole_density_of_states_mass_mₑ": 5.0, "effective_density_of_valence_states_at_300_K_per_cm3": 2.8e+20, "valence_top_at": "zone-boundary point k = (0, 1, 0)", "distance_to_the_next_valence_band_eV": 0.01}, "ground_state": {"method": "r²SCAN", "program": "dft", "energy_above_hull_meV_per_atom": 30, "magnetic_order": "none"}, "notes_on_the_results": {"notes": ["The valence band comes within 0.02 eV of its top at Γ too.", "The remaining notes are on the crystal's structure and ground state.", "At its size, the gap in r²SCAN is typically 20 to 40% too narrow, by our tests, and can be under half the real one."]}, "run_times": {"this_property": ["r²SCAN single point with band energies (10 atoms, 120 k-points, bands at 42 k-points): 21 s on 4 vCPUs (Intel Xeon).", "r²SCAN single point with band energies, 5 runs (10 atoms, 120 k-points): from 9 s to 21 s (both of those: bands at 260 k-points) on 16 vCPUs, summing to 80 s.", "BoltzTraP2, band interpolation and Boltzmann transport (10 atoms, 4 bands, 773 irreducible k-points): 15 s on 4 vCPUs (AMD EPYC).", "Together these used 24 vCPU-minutes."]}}